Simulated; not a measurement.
{"formula": "VS4", "space_group": "C2/c", "property": "a calculation that gave no result", "of": {"calculation": "the electrons' response", "settings": {"functional": "hse06"}}, "method": {"name": "the electrons' response in HSE06, for the crystal as relaxed in r²SCAN+rVV10", "program": "dft"}, "notes": ["The remaining notes are on the crystal's structure and ground state.", "Without a U, the gap in r²SCAN+rVV10 of a compound with moments on an open d shell can be several times too narrow.", "r²SCAN+rVV10 can choose the wrong magnetic order, or give one to a crystal that really has none."], "structure": {"cell": {"a": 12.808, "b": 10.344, "c": 6.792, "beta": 110.87}, "sites": [["V", "8f", 0.1259, 0.2486, 0.3759], ["S", "8f", 0.0168, 0.3464, 0.0278], ["S", "8f", 0.0317, 0.1509, 0.0422], ["S", "8f", 0.2225, 0.2021, 0.7443], ["S", "8f", 0.247, 0.0687, 0.5467]], "relaxed_in": "r²SCAN+rVV10", "starting_structure": "a measured one from the Crystallography Open Database"}, "ground_state": {"method": "r²SCAN+rVV10", "program": "dft", "energy_above_hull_meV_per_atom": 0, "magnetic_order": "antiferromagnetic"}, "notes_on_the_results": {"notes": ["It was stopped before it finished."]}, "run_times": {"this_calculation": ["HSE06 single point (40 atoms, 12 k-points, spin-polarised): 18 min on 16 vCPUs (Intel Xeon).", "HSE06 DFPT permittivity and Born charges with their ground state, unfinished (40 atoms, 12 k-points, spin-polarised): 10 h on 32 vCPUs (AMD EPYC).", "Together these used 325 vCPU-hours."]}}